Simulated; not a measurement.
{"molecule": "HfCl3(hmds)", "what": "The cross section and rate for the ionisation of (bis(trimethylsilyl)amido)trichlorohafnium by electrons, with its polarisability, in the gas", "formula": "C6H18Cl3HfNSi2", "ligands": {"hmds": "bis(trimethylsilyl)amido"}, "about": "Each species is calculated as one molecule in vacuum, in its lowest form found. Molecules are chosen to fill series, and some have never been made.", "series": ["The ions of MCl3(hmds), in the gas", "The ions of HfCl3X, in the gas"], "method": {"structure": "The lowest form found of the neutral, a singlet, from starts that the learned potential OrbMol-v2 proposed. It was relaxed in ωB97X-D3(BJ), in PySCF.", "cross_section": "The binary-encounter-Bethe (BEB) model of Kim and Rudd (Phys. Rev. A 50, 3954), a formula with no fitted constant, on the binding and kinetic energies of Hartree–Fock orbitals from PySCF 2.15.1. Those are in def2-TZVP. The level with the largest share (96%) of the orbital that ωB97X-D3(BJ)'s ion lacks is moved to ωB97M-V's vertical ionisation energy, as is any that lies above that, and the others keep Hartree–Fock's energies, which are often too deep. The rates depend strongly on those levels, so they're rougher than the peak. It's the total over all the ions that a collision gives, but leaves out excitation followed by autoionisation. Orbitals of like energies are listed together. Atoms beyond Ne have that basis uncontracted, and SBKJC core potentials, after Huo and Kim (Chem. Phys. Lett. 319, 576). Ionisation from those cores is left out.", "on_G₀W₀'s_levels": "The same sum, on ωB97X-D3(BJ)'s orbitals in that basis, with their binding energies from PySCF's G₀W₀ (density-fitted, by analytic continuation), and with no level moved. Each estimates a band of the photoelectron spectrum, without spin–orbit coupling, though beyond about 20 eV a real band often breaks up into satellites. Levels that DFT puts deeper than 40 eV only keep DFT's energies, and are marked so. A level's make-up is Löwdin's, in the free atoms' orbitals.", "dipole_and_polarisability": "ωB97M-V without its VV10 term, in PySCF, with all electrons in x2c-TZVPPall and diffuse functions. The polarisability is the electronic part alone, from the dipole in small static fields."}, "checks_against_measurements": ["On 1 measured peak cross section of a transition metal's compound, BEB on Hartree–Fock's levels is off by 0.30 Å² (2.0%), but that is too few to judge. BEB on G₀W₀'s levels is off by 9.7%.", "The rates, and the cross sections away from the peak, aren't checked.", "On 23 measured first photoelectron bands of transition metals' compounds (mostly closed shells), G₀W₀ is off by a mean of 0.25 eV (2.6%) and at most 0.7 eV, which passes the limit of 5% that was set beforehand. Their deeper levels aren't checked.", "On 16 measured polarisabilities (of hydrides, halides, three metallocenes and OsO4), ωB97M-V is off by a mean of 0.31 Å³ (3.6%), which passes the limit of 6% that was set beforehand, as do its trends. It had no case like this one, so this counts as unchecked."], "vertical_ionisation_energy_eV": {"ωB97M-V": 9.39, "PBE0-D3(BJ)": 9.01, "r²SCAN-D4": 8.78, "B2GP-PLYP-D3(BJ)": 9.43}, "Hartree–Fock_orbitals_[binding_eV,kinetic_eV,electrons]": [[10.8, 36.1, 2, "moved to the ionisation energy"], [11.7, 32.0, 2], [12.1, 30.0, 4], [12.4, 24.3, 4], [12.6, 23.7, 2], [13.0, 24.0, 4], [13.2, 27.7, 2], [13.4, 23.2, 2], [13.6, 30.6, 2], [13.9, 26.8, 4], [13.9, 30.1, 2], [14.6, 26.3, 6], [14.9, 26.0, 4], [15.2, 25.1, 4], [15.6, 23.9, 6], [16.2, 23.6, 6], [17.1, 24.6, 2], [18.7, 25.0, 2], [25.4, 32.9, 8], [26.5, 30.5, 4], [29.0, 16.0, 4], [29.3, 18.1, 2], [30.1, 42.1, 2], [46.7, 42.9, 6], [83.3, 33.2, 2], [305.0, 435.9, 12], [422.7, 601.9, 2]], "BEB_cross_section_Å²": {"10 eV": 0.0864, "12 eV": 0.406, "15 eV": 3.25, "20 eV": 12.0, "30 eV": 24.3, "50 eV": 34.4, "70 eV": 36.4, "100 eV": 35.3, "200 eV": 27.8, "500 eV": 16.1, "1000 eV": 9.72}, "its_peak": {"eV": 73, "Å²": 36.5}, "BEB_rate_coefficient_for_Maxwellian_electrons_m³_per_s": {"kT = 2 eV": {"value": 5.1e-16, "with_the_methods'_highest_and_lowest_ionisation_energies": [5.1e-16, 6e-16]}, "kT = 3 eV": {"value": 5.2e-15, "with_the_methods'_highest_and_lowest_ionisation_energies": [5.2e-15, 5.6e-15]}, "kT = 5 eV": {"value": 4.1e-14, "with_the_methods'_highest_and_lowest_ionisation_energies": [4e-14, 4.2e-14]}, "kT = 10 eV": {"value": 2.4e-13, "with_the_methods'_highest_and_lowest_ionisation_energies": [2.4e-13, 2.4e-13]}}, "on_G₀W₀'s_levels": {"G₀W₀_levels_[binding_eV,kinetic_eV,electrons,make-up]": [[9.7, 37.3, 2, "43% N 2p, 34% C 2p"], [10.7, 33.4, 2, "57% C 2p"], [11.1, 32.6, 2, "57% C 2p"], [11.2, 28.8, 2, "59% C 2p"], [11.4, 24.8, 4, "88% Cl 3p"], [11.7, 24.1, 2, "79% Cl 3p"], [12.0, 26.2, 6, "57% Cl 3p"], [12.4, 23.5, 2, "70% Cl 3p"], [12.4, 30.3, 2, "31% C 2p, 22% N 2p"], [12.6, 31.4, 2, "30% Cl 3p, 22% C 2p"], [12.8, 26.8, 4, "72% Cl 3p"], [13.5, 25.9, 2, "42% Cl 3p, 26% C 2p"], [13.6, 26.9, 4, "50% C 2p, 32% H 1s"], [14.0, 26.3, 6, "57% C 2p, 36% H 1s"], [14.4, 24.6, 6, "55% C 2p, 31% H 1s"], [14.9, 23.5, 6, "55% C 2p, 30% H 1s"], [15.1, 24.9, 2, "49% C 2p, 26% H 1s"], [15.6, 24.6, 2, "50% C 2p"], [16.8, 25.2, 2, "34% N 2p, 28% C 2p"], [22.3, 33.8, 8, "51% C 2s, 37% H 1s"], [22.9, 33.4, 2, "45% C 2s, 31% H 1s"], [23.3, 29.5, 2, "46% C 2s, 31% H 1s"], [24.2, 16.1, 4, "90% Cl 3s"], [24.4, 21.4, 2, "71% Cl 3s"], [25.0, 37.0, 2, "42% N 2s"], [42.3, 42.9, 6, "97% Hf 5p", "DFT's"], [74.6, 33.6, 2, "97% Hf 5s", "DFT's"], [279.1, 435.5, 12, "99% C 1s", "DFT's"], [391.6, 601.4, 2, "100% N 1s", "DFT's"]], "BEB_cross_section_Å²": {"10 eV": 0.0309, "12 eV": 0.766, "15 eV": 5.52, "20 eV": 15.9, "30 eV": 29.8, "50 eV": 40.2, "70 eV": 41.9, "100 eV": 40.2, "200 eV": 31.1, "500 eV": 17.9, "1000 eV": 10.7}, "its_peak": {"eV": 70, "Å²": 41.9}, "BEB_rate_coefficient_for_Maxwellian_electrons_m³_per_s": {"kT = 2 eV": 7.9e-16, "kT = 3 eV": 7.5e-15, "kT = 5 eV": 5.4e-14, "kT = 10 eV": 2.9e-13}, "agreement": "Its first level, at 9.75 eV, is 4% above ωB97M-V's vertical ionisation energy. Its peak is 15% above that on Hartree–Fock's levels, and its rate at kT = 3 eV is 44% above theirs."}, "in_ωB97M-V": {"dipole_moment_D": 3.86, "mean_polarisability_Å³": 30.5}, "atoms_in_ωB97X-D3(BJ)_Å": "Hf 0.000 0.000 0.000; Cl -1.758 1.517 0.392; Cl 1.717 0.769 1.380; Cl 0.999 -0.009 -2.135; C -2.943 -3.455 0.330; Si -1.519 -2.600 -0.520; C -0.622 -3.747 -1.686; C -2.303 -1.216 -1.536; N -0.394 -1.860 0.590; Si 0.512 -2.770 1.791; C 2.279 -2.925 1.208; C 0.393 -1.915 3.446; C -0.183 -4.494 2.018; H -3.330 -2.841 1.159; H -2.672 -4.443 0.726; H -3.763 -3.598 -0.394; H -1.324 -4.215 -2.395; H -0.098 -4.553 -1.150; H 0.126 -3.185 -2.267; H -1.652 -0.469 -2.020; H -2.785 -1.733 -2.383; H -3.087 -0.687 -0.977; H 2.761 -1.944 1.088; H 2.877 -3.509 1.927; H 2.317 -3.444 0.236; H 0.916 -2.510 4.212; H 0.835 -0.910 3.439; H -0.662 -1.826 3.753; H -0.244 -5.073 1.085; H 0.492 -5.039 2.699; H -1.179 -4.477 2.485", "run_times": ["ωB97X-D3(BJ) relaxations of a neutral species, with its vibrations, and its single points in four functionals and with spin–orbit coupling, and its ions at that structure, its Hartree–Fock orbitals and its dipole in small fields, in PySCF (31 atoms): 4,468 s on 16 vCPUs (AMD EPYC).", "ωB97X-D3(BJ) single points of a neutral and its cation, with the neutral's Hartree–Fock orbitals and G0W0 levels, in PySCF (31 atoms): 1,030 s on 32 vCPUs (AMD EPYC)."]}